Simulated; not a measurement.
{"material": "Ba₀.₅Sr₀.₅ZrO₃/SrHfO₃ on SrHfO₃(001)", "family": "junctions of perovskite oxides", "design": {"substrate": "SrHfO3", "face": "001", "first": "Ba0.5Sr0.5ZrO3", "second": "SrHfO3"}, "junction": "Ba₀.₅Sr₀.₅ZrO₃/SrHfO₃ on SrHfO₃(001)", "structure": "perovskite", "substrate": "SrHfO₃", "face": "(001)", "method": {"program": "dft", "version": "0.2.0 for most permittivities and relaxations of superlattices", "settings": "PAW at 520 eV. Each layer is relaxed in r²SCAN as a strained bulk crystal. Its band edges are those of a dielectric-dependent hybrid, which is PBE0 with its share of exact exchange set once to the inverse of the layer's electronic permittivity in r²SCAN. r²SCAN adds the shifts from a finer k-mesh and from spin–orbit coupling. The potentials at the atoms of an r²SCAN superlattice line up the two layers, whose middles are held while the interfaces relax, and the barriers are the mean of its two interfaces'."}, "check_against_measurements": {"summary": "The barrier for holes was compared with five measured junctions (Schafranek et al., 2011; Treske et al., 2015; Baniecki et al., 2017; Kim et al., 2019; Hoffmann et al., 2026), which are too few for a verdict. Two of the five are photoemission values that their authors think 0.3 and 0.4 eV too small, and two more junctions were left out since laboratories disagree. Its mean error was 0.58 eV in a value, more than the measured values' mean size of 0.34 eV, and 0.43 eV in a change between two junctions, which beats predicting no change (0.73 eV) only through one of the five. Two barriers calculated as 1.1 eV were measured as 0.16 and 0.30 eV, and one calculated as −0.54 eV as 0.15 eV. HSE06, which hadn't been chosen beforehand, did better on the same five, with 0.37 eV in a value and 0.16 eV in a change. The barrier for electrons did worse than predicting no change, with a mean error of 1.2 eV on six junctions, whose values were derived from valence offsets and gaps, or from tunnelling fits that their authors call underestimates (Kim et al., 2017 and 2019; Cho et al., 2021). Alloys and the gaps are unchecked.", "properties": {"barrier for holes": {"bar": "missed, with too few cases, an error in a change of 0.43 eV, against a bar of 0.35 and 0.73 for predicting no change, and an error in a value of 0.58 eV, against a bar of 0.17", "least_change_taken_as_resolved": "0.75 eV"}}, "failed": {"barrier for electrons": "an error in a change of 0.83 eV, against a bar of 0.13 and 0.27 for predicting no change"}}, "warnings": "An alloy is one small ordered cell, the interfaces are undoped, and the atoms don't vibrate. Whether a layer could be grown, or would relax its strain, separate or take another structure, is untested. Each bulk layer keeps a centre of inversion, so a ferroelectric is calculated unpolarised. The superlattice's free planes can polarise. In five junctions with a titanate, barring their moves in the plane changed the r²SCAN line-up by up to 0.05 eV. Relaxed in the DFT code's r²SCAN, eleven alloys' lattice constants lay from 0.1% below to 0.8% above the interpolated ones, so an alloy's strains can be out by that much. Two B cations in equal amounts are in rock-salt order, whose gap may be far from a random alloy's. The layers share an AO plane at one interface and a BO₂ plane at the other, and the barriers are the mean of the two. Those planes leave no charge even where the cations' valences differ, so any electron gas is left out.", "definitions": "The barrier for electrons is the second layer's conduction edge less the first's, and that for holes is the first's valence edge less the second's. Of the four methods, the last is the result, and the only one that the check against measurements speaks of. The substrate only sets the lattice in the plane. Strain is positive under tension, against a lattice that in an alloy is interpolated linearly between calculated ones.", "barriers_from_the_first_layer_into_the_second_eV": {"r²SCAN": {"electrons": 0.719, "holes": -0.0}, "HSE06": {"electrons": 0.783, "holes": 0.042}, "dielectric-dependent hybrid": {"electrons": 0.841, "holes": 0.128}, "that hybrid with spin–orbit coupling": {"electrons": 0.807, "holes": 0.082}}, "calculated_alignment": "between straddling and staggered, as one barrier is under 0.1 eV", "layers": [{"material": "Ba₀.₅Sr₀.₅ZrO₃", "is_an_ordered_model_of_an_alloy": true, "strains_along_the_cell_vectors_in_the_plane_percent": [-1.7, -1.7], "principal_strains_in_the_plane_percent": [-1.7, -1.7], "strain_along_the_growth_percent": 1.81, "mean_bonds_A": {"Zr–O": 2.092}, "mean_B_O_B_angles_degrees": {"in the plane": 158.7, "across the plane": 179.9}, "electronic_permittivity_r2scan": 4.38, "share_of_exact_exchange": 0.228, "orbitals_of_the_edges_r2scan": {"valence": {"O 2p": 0.994}, "conduction": {"O 2p": 0.024, "Zr 4d": 0.976}}, "gap_eV": {"r²SCAN": 4.042, "HSE06": 5.017, "dielectric-dependent hybrid": 5.572, "that hybrid with spin–orbit coupling": 5.548}, "structure_before_relaxing_A": {"symbols": ["O", "O", "O", "O", "O", "O", "O", "O", "O", "O", "O", "O", "Zr", "Zr", "Zr", "Zr", "Ba", "Sr", "Ba", "Sr"], "cell": [[5.78, 0.0, 0.0], [0.0, 5.78, 0.0], [0.0, 0.0, 8.401019]], "positions": [[1.3005, 1.5895, -0.21004], [4.1905, 1.3005, 0.21004], [1.5895, 4.4795, -0.21004], [4.4795, 4.1905, 0.21004], [0.28898, 0.0, 2.100255], [2.60102, 2.89, 2.100255], [1.5895, 1.3005, 4.410549], [4.4795, 1.5895, 3.990469], [1.3005, 4.1905, 4.410549], [4.1905, 4.4795, 3.990469], [-0.28898, 0.0, 6.300764], [3.17898, 2.89, 6.300764], [0.0, 0.0, 0.0], [2.89, 2.89, 0.0], [0.0, 0.0, 4.200509], [2.89, 2.89, 4.200509], [2.89, 0.0, 2.100255], [0.0, 2.89, 2.100255], [2.89, 0.0, 6.300764], [0.0, 2.89, 6.300764]]}, "structure_after_relaxing_A": {"symbols": ["O", "O", "O", "O", "O", "O", "O", "O", "O", "O", "O", "O", "Zr", "Zr", "Zr", "Zr", "Ba", "Sr", "Ba", "Sr"], "cell": [[5.78, 0.0, 0.0], [0.0, 5.78, 0.0], [0.0, -0.00027, 8.465531]], "positions": [[1.153945, 1.735757, 8.464452], [4.08304, 1.192999, 0.000854], [1.69696, 4.586731, 8.464677], [4.626055, 4.043973, 0.001078], [0.000815, -6.7e-05, 2.116383], [2.88828, 2.889933, 2.116383], [1.69696, 1.192864, 4.233619], [4.626055, 1.735892, 4.231687], [1.153945, 4.043839, 4.233844], [4.08304, 4.586866, 4.231911], [5.779185, -0.000202, 6.349148], [2.89172, 2.889798, 6.349148], [-0.0, 0.0, 0.0], [2.89, 2.89, 0.0], [-0.0, -0.000135, 4.232765], [2.89, 2.889865, 4.232765], [2.890263, -6.7e-05, 2.116383], [0.000425, 2.889933, 2.116383], [2.889737, -0.000202, 6.349148], [-0.000425, 2.889798, 6.349148]]}}, {"material": "SrHfO₃", "is_an_ordered_model_of_an_alloy": false, "strains_along_the_cell_vectors_in_the_plane_percent": [0.0, 0.0], "principal_strains_in_the_plane_percent": [0.0, 0.0], "strain_along_the_growth_percent": -0.1, "mean_bonds_A": {"Hf–O": 2.082}, "mean_B_O_B_angles_degrees": {"in the plane": 158.0, "across the plane": 157.3}, "electronic_permittivity_r2scan": 4.08, "share_of_exact_exchange": 0.245, "orbitals_of_the_edges_r2scan": {"valence": {"O 2p": 0.979, "Hf 5p": 0.009, "Hf 4f": 0.009}, "conduction": {"O 2p": 0.023, "Hf 5d": 0.977}}, "gap_eV": {"r²SCAN": 4.762, "HSE06": 5.842, "dielectric-dependent hybrid": 6.542, "that hybrid with spin–orbit coupling": 6.437}, "structure_before_relaxing_A": {"symbols": ["O", "O", "O", "O", "O", "O", "O", "O", "O", "O", "O", "O", "Hf", "Hf", "Hf", "Hf", "Sr", "Sr", "Sr", "Sr"], "cell": [[5.78, 0.0, 0.0], [0.0, 5.78, 0.0], [0.0, 0.0, 8.174]], "positions": [[1.3005, 1.5895, -0.204354], [4.1905, 1.3005, 0.204354], [1.5895, 4.4795, -0.204354], [4.4795, 4.1905, 0.204354], [0.288995, 0.0, 2.0435], [2.601005, 2.89, 2.0435], [1.3005, 1.5895, 4.291354], [4.1905, 1.3005, 3.882646], [1.5895, 4.4795, 4.291354], [4.4795, 4.1905, 3.882646], [-0.288995, 0.0, 6.1305], [3.178995, 2.89, 6.1305], [0.0, 0.0, 0.0], [2.89, 2.89, 0.0], [0.0, 0.0, 4.087], [2.89, 2.89, 4.087], [2.89, 0.0, 2.0435], [0.0, 2.89, 2.0435], [2.89, 0.0, 6.1305], [0.0, 2.89, 6.1305]]}, "structure_after_relaxing_A": {"symbols": ["O", "O", "O", "O", "O", "O", "O", "O", "O", "O", "O", "O", "Hf", "Hf", "Hf", "Hf", "Sr", "Sr", "Sr", "Sr"], "cell": [[5.78, 0.0, 0.0], [0.0, 5.78, 0.0], [0.0, 0.0, 8.165971]], "positions": [[1.258834, 1.631939, 7.868337], [4.148834, 1.258061, 0.297634], [1.631166, 4.521939, 7.868337], [4.521166, 4.148061, 0.297634], [0.401186, 0.085236, 2.041493], [2.488814, 2.975236, 2.041493], [1.258834, 1.631939, 4.380619], [4.148834, 1.258061, 3.785352], [1.631166, 4.521939, 4.380619], [4.521166, 4.148061, 3.785352], [5.378814, -0.085236, 6.124478], [3.291186, 2.804764, 6.124478], [0.0, -0.0, 0.0], [2.89, 2.89, 0.0], [0.0, -0.0, 4.082985], [2.89, 2.89, 4.082985], [2.920669, -0.14694, 2.041493], [-0.030669, 2.74306, 2.041493], [2.859331, 0.14694, 6.124478], [0.030669, 3.03694, 6.124478]]}}], "superlattice": {"thicknesses_A": {"Ba₀.₅Sr₀.₅ZrO₃": 23.3, "SrHfO₃": 26.5}, "atoms_held": [1, 3, 6, 8, 11, 14, 17, 20, 23, 26, 29, 31, 34, 36, 39, 42, 45, 48, 51, 53, 56, 59, 63, 66, 70, 73, 76, 79, 82, 85, 89, 92, 95, 98, 102, 105, 108, 111, 115, 118], "structure_before_relaxing_A": {"symbols": ["O", "O", "O", "O", "O", "O", "O", "O", "O", "O", "O", "O", "O", "O", "O", "O", "O", "O", "O", "O", "O", "O", "O", "O", "O", "O", "O", "O", "O", "O", "O", "O", "O", "Zr", "Zr", "Zr", "Zr", "Zr", "Zr", "Zr", "Zr", "Zr", "Zr", "Zr", "Ba", "Ba", "Ba", "Sr", "Sr", "Sr", "Ba", "Ba", "Sr", "Sr", "Sr", "O", "O", "O", "O", "O", "O", "O", "O", "O", "O", "O", "O", "O", "O", "O", "O", "O", "O", "O", "O", "O", "O", "O", "O", "O", "O", "O", "O", "O", "O", "O", "O", "O", "O", "O", "O", "O", "O", "O", "Hf", "Hf", "Hf", "Hf", "Hf", "Hf", "Hf", "Hf", "Hf", "Hf", "Hf", "Hf", "Hf", "Sr", "Sr", "Sr", "Sr", "Sr", "Sr", "Sr", "Sr", "Sr", "Sr", "Sr", "Sr", "Sr"], "cell": [[5.78, 0.0, 0.0], [0.0, 5.78, 0.0], [0.0, -0.000742, 49.819616]], "positions": [[1.153945, 1.735284, 49.818537], [1.153945, 1.735757, 8.464452], [1.153945, 1.735487, 16.929983], [4.08304, 1.192729, 8.466385], [4.08304, 1.192459, 16.931916], [1.69696, 4.586258, 49.818762], [1.69696, 4.586731, 8.464677], [1.69696, 4.586461, 16.930208], [4.626055, 4.043703, 8.466609], [4.626055, 4.043433, 16.93214], [0.000815, 5.779933, 2.116383], [0.000815, 5.779663, 10.581914], [0.000815, 5.779393, 19.047445], [2.88828, 2.889933, 2.116383], [2.88828, 2.889663, 10.581914], [2.88828, 2.889393, 19.047445], [1.69696, 1.192864, 4.233619], [1.69696, 1.192594, 12.69915], [1.69696, 1.192324, 21.164681], [4.626055, 1.735892, 4.231687], [4.626055, 1.735622, 12.697218], [4.626055, 1.735352, 21.162749], [1.153945, 4.043839, 4.233844], [1.153945, 4.043569, 12.699375], [1.153945, 4.043299, 21.164906], [4.08304, 4.586866, 4.231911], [4.08304, 4.586596, 12.697442], [4.08304, 4.586326, 21.162973], [5.779185, 5.779798, 6.349148], [5.779185, 5.779528, 14.814679], [2.89172, 2.889798, 6.349148], [2.89172, 2.889528, 14.814679], [2.89172, 2.889258, 23.28021], [0.0, -0.0, 0.0], [0.0, 5.77973, 8.465531], [0.0, 5.77946, 16.931062], [2.89, 2.88973, 8.465531], [2.89, 2.88946, 16.931062], [0.0, 5.779865, 4.232765], [0.0, 5.779595, 12.698296], [0.0, 5.779325, 21.163827], [2.89, 2.889865, 4.232765], [2.89, 2.889595, 12.698296], [2.89, 2.889325, 21.163827], [2.890263, 5.779933, 2.116383], [2.890263, 5.779663, 10.581914], [2.890263, 5.779393, 19.047445], [0.000425, 2.889933, 2.116383], [0.000425, 2.889663, 10.581914], [0.000425, 2.889393, 19.047445], [2.889737, 5.779798, 6.349148], [2.889737, 5.779528, 14.814679], [5.779575, 2.889798, 6.349148], [5.779575, 2.889528, 14.814679], [5.779575, 2.889258, 23.28021], [1.258834, 1.631196, 25.024069], [1.258834, 1.631196, 33.19004], [1.258834, 1.631196, 41.356011], [4.148834, 1.257318, 25.619337], [4.148834, 1.257318, 33.785308], [4.148834, 1.257318, 41.951279], [4.148834, 1.258061, 0.297634], [1.631166, 4.521196, 25.024069], [1.631166, 4.521196, 33.19004], [1.631166, 4.521196, 41.356011], [4.521166, 4.147318, 25.619337], [4.521166, 4.147318, 33.785308], [4.521166, 4.147318, 41.951279], [4.521166, 4.148061, 0.297634], [0.401186, 0.084494, 27.363196], [0.401186, 0.084494, 35.529167], [0.401186, 0.084494, 43.695138], [2.488814, 2.974494, 27.363196], [2.488814, 2.974494, 35.529167], [2.488814, 2.974494, 43.695138], [1.258834, 1.631196, 29.702322], [1.258834, 1.631196, 37.868293], [1.258834, 1.631196, 46.034264], [4.148834, 1.257318, 29.107055], [4.148834, 1.257318, 37.273026], [4.148834, 1.257318, 45.438997], [1.631166, 4.521196, 29.702322], [1.631166, 4.521196, 37.868293], [1.631166, 4.521196, 46.034264], [4.521166, 4.147318, 29.107055], [4.521166, 4.147318, 37.273026], [4.521166, 4.147318, 45.438997], [5.378814, 5.694022, 23.28021], [5.378814, 5.694022, 31.446181], [5.378814, 5.694022, 39.612152], [5.378814, 5.694022, 47.778123], [3.291186, 2.804022, 31.446181], [3.291186, 2.804022, 39.612152], [3.291186, 2.804022, 47.778123], [0.0, 5.779258, 25.321703], [0.0, 5.779258, 33.487674], [0.0, 5.779258, 41.653645], [2.89, 2.889258, 25.321703], [2.89, 2.889258, 33.487674], [2.89, 2.889258, 41.653645], [2.89, 2.89, 0.0], [0.0, 5.779258, 29.404688], [0.0, 5.779258, 37.570659], [0.0, 5.779258, 45.73663], [2.89, 2.889258, 29.404688], [2.89, 2.889258, 37.570659], [2.89, 2.889258, 45.73663], [2.920669, 5.632318, 27.363196], [2.920669, 5.632318, 35.529167], [2.920669, 5.632318, 43.695138], [5.749331, 2.742318, 27.363196], [5.749331, 2.742318, 35.529167], [5.749331, 2.742317, 43.695138], [2.859331, 0.146198, 23.28021], [2.859331, 0.146198, 31.446181], [2.859331, 0.146198, 39.612152], [2.859331, 0.146198, 47.778123], [0.030669, 3.036198, 31.446181], [0.030669, 3.036198, 39.612152], [0.030669, 3.036198, 47.778123]]}, "structure_after_relaxing_A": {"symbols": ["O", "O", "O", "O", "O", "O", "O", "O", "O", "O", "O", "O", "O", "O", "O", "O", "O", "O", "O", "O", "O", "O", "O", "O", "O", "O", "O", "O", "O", "O", "O", "O", "O", "Zr", "Zr", "Zr", "Zr", "Zr", "Zr", "Zr", "Zr", "Zr", "Zr", "Zr", "Ba", "Ba", "Ba", "Sr", "Sr", "Sr", "Ba", "Ba", "Sr", "Sr", "Sr", "O", "O", "O", "O", "O", "O", "O", "O", "O", "O", "O", "O", "O", "O", "O", "O", "O", "O", "O", "O", "O", "O", "O", "O", "O", "O", "O", "O", "O", "O", "O", "O", "O", "O", "O", "O", "O", "O", "O", "Hf", "Hf", "Hf", "Hf", "Hf", "Hf", "Hf", "Hf", "Hf", "Hf", "Hf", "Hf", "Hf", "Sr", "Sr", "Sr", "Sr", "Sr", "Sr", "Sr", "Sr", "Sr", "Sr", "Sr", "Sr", "Sr"], "cell": [[5.78, 0.0, 0.0], [0.0, 5.78, 0.0], [0.0, -0.000742, 49.819616]], "positions": [[1.247493, 1.681595, 49.654138], [1.153945, 1.735757, 8.464452], [1.146515, 1.738708, 16.906157], [4.08304, 1.192729, 8.466385], [4.090467, 1.207445, 16.976334], [1.693253, 4.572297, 49.607289], [1.69696, 4.586731, 8.464677], [1.698445, 4.594324, 16.897217], [4.626055, 4.043703, 8.466609], [4.612081, 4.053364, 16.948818], [0.140158, 5.831029, 2.129415], [0.000815, 5.779663, 10.581914], [0.076086, 5.698495, 19.051704], [2.674426, 2.903615, 2.114256], [2.88828, 2.889663, 10.581914], [2.743278, 2.907779, 19.052921], [1.691135, 1.191324, 4.295509], [1.69696, 1.192594, 12.69915], [1.709224, 1.182402, 21.328843], [4.594035, 1.713598, 4.165457], [4.626055, 1.735622, 12.697218], [4.648833, 1.758647, 20.956599], [1.141143, 4.039881, 4.32042], [1.153945, 4.043569, 12.699375], [1.175007, 4.066485, 21.295342], [4.094743, 4.564367, 4.169495], [4.08304, 4.586596, 12.697442], [4.045639, 4.622873, 21.15714], [5.740222, 5.812451, 6.351933], [5.779185, 5.779528, 14.814679], [2.948377, 2.891142, 6.348339], [2.89172, 2.889528, 14.814679], [3.179687, 2.785077, 23.247922], [-0.007568, 0.019257, 0.016669], [0.0, 5.77973, 8.465531], [0.004386, 5.783275, 16.934366], [2.89, 2.88973, 8.465531], [2.88119, 2.896624, 16.934469], [0.004753, 5.77417, 4.236329], [0.0, 5.779595, 12.698296], [-0.010277, 5.791454, 21.17301], [2.871008, 2.886028, 4.231409], [2.89, 2.889595, 12.698296], [2.908741, 2.893567, 21.172496], [2.892063, 5.778884, 2.110308], [2.890263, 5.779663, 10.581914], [2.88828, 5.798407, 19.068225], [0.035303, 2.857032, 2.162421], [0.000425, 2.889663, 10.581914], [0.044471, 2.939764, 19.01489], [2.892999, 5.767776, 6.348152], [2.889737, 5.779528, 14.814679], [5.74968, 2.862312, 6.35726], [5.779575, 2.889528, 14.814679], [5.755293, 2.878875, 23.220399], [1.205842, 1.669697, 25.092832], [1.258834, 1.631196, 33.19004], [1.25957, 1.633727, 41.352688], [4.114658, 1.208875, 25.565665], [4.148834, 1.257318, 33.785308], [4.148709, 1.259388, 41.949428], [4.115092, 1.236188, 0.134982], [1.672221, 4.546508, 25.036063], [1.631166, 4.521196, 33.19004], [1.631588, 4.523696, 41.360954], [4.551224, 4.102609, 25.504524], [4.521166, 4.147318, 33.785308], [4.522236, 4.150232, 41.953699], [4.616893, 4.069195, 0.265506], [0.373613, 0.053541, 27.350815], [0.401186, 0.084494, 35.529167], [0.397603, 0.101363, 43.694359], [2.521523, 2.982669, 27.351492], [2.488814, 2.974494, 35.529167], [2.493732, 2.968667, 43.695894], [1.253929, 1.629873, 29.675689], [1.258834, 1.631196, 37.868293], [1.249123, 1.651587, 46.042884], [4.14046, 1.240052, 29.102408], [4.148834, 1.257318, 37.273026], [4.141624, 1.257106, 45.4733], [1.639421, 4.520536, 29.692539], [1.631166, 4.521196, 37.868293], [1.651668, 4.548857, 46.004829], [4.534267, 4.127913, 29.110451], [4.521166, 4.147318, 37.273026], [4.530606, 4.148872, 45.443505], [5.5001, 5.836708, 23.247483], [5.383324, 5.693305, 31.442432], [5.378814, 5.694022, 39.612152], [5.427282, 5.67451, 47.778771], [3.287367, 2.797814, 31.442559], [3.291186, 2.804022, 39.612152], [3.243912, 2.857756, 47.786217], [0.017848, 5.753299, 25.303176], [0.0, 5.779258, 33.487674], [9.7e-05, 5.783004, 41.652624], [2.874044, 2.857745, 25.304177], [2.89, 2.889258, 33.487674], [2.891074, 2.891224, 41.654037], [2.923019, 2.92453, 0.018613], [-0.002505, 5.770885, 29.398424], [0.0, 5.779258, 37.570659], [0.009682, 5.782449, 45.734523], [2.89527, 2.883759, 29.398585], [2.89, 2.889258, 37.570659], [2.886326, 2.900232, 45.738891], [2.913822, 5.620504, 27.34734], [2.920669, 5.632318, 35.529167], [2.922618, 5.638692, 43.701117], [5.755622, 2.730111, 27.333786], [5.749331, 2.742318, 35.529167], [5.751051, 2.747525, 43.699122], [2.925201, 0.029175, 23.253201], [2.859711, 0.143092, 31.441453], [2.859331, 0.146198, 39.612152], [2.880478, 0.15901, 47.776729], [0.032636, 3.03192, 31.437259], [0.030669, 3.036198, 39.612152], [0.021651, 3.033276, 47.817548]]}}, "run_times": ["r²SCAN relaxation of a strained layer in the DFT code, 4 runs (20 atoms): 47 to 96 s each on 16 vCPUs (Intel Xeon).", "r²SCAN bands and permittivity of a strained layer in the DFT code, 2 runs (20 atoms): 67 to 124 s each on 16 vCPUs (AMD EPYC, Intel Xeon).", "r²SCAN, HSE06, dielectric-dependent hybrid and spin–orbit levels of a strained layer in the DFT code, 2 runs (20 atoms): 177 to 211 s each on 16 vCPUs (AMD EPYC, Intel Xeon).", "r²SCAN relaxation of the superlattice (120 atoms): 182 s on 16 vCPUs (AMD EPYC)."]}